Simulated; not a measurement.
{"formula": "TlNb2PS10", "space_group": "Pc", "property": "effective masses", "method": {"name": "r²SCAN+rVV10 without spin–orbit coupling or phonons, as the bare bands' conductivity masses, averaged over each edge's carriers at 300 K", "program": "The DFT code and BoltzTraP2 26.3.1", "known_error": "In our tests against HSE06 with spin–orbit coupling, r²SCAN's mean masses were 8% off for the electrons of 12 semiconductors and 13% off for the holes of nine, which were mostly too light."}, "notes": ["A carrier's mass is the harmonic mean over directions.", "The distance to the next band is the least at one k-point, among the states within 0.1 eV of the edge.", "Spin–orbit coupling on its heavy atoms can change the masses markedly.", "Coordinates of k are in the reciprocal axes of the conventional cell.", "The remaining notes are on the crystal's structure and ground state.", "The gap in r²SCAN+rVV10 is typically 20 to 30% too narrow, by our tests."], "caution": "The crystal's structure or ground state is in some doubt; see the notes after the results.", "values": {"electron_mass_mₑ": 2.1, "electron_masses_by_direction_mₑ": {"along b": 1.1, "normal to the ab plane": 2.8, "along a": 7.1}, "electron_density_of_states_mass_mₑ": 3.6, "effective_density_of_conduction_states_at_300_K_per_cm3": 1.7e+20, "conduction_bottom_at": "near k = (0.3, 0.5, −0.13)", "distance_to_the_next_conduction_band_eV": 0.0, "hole_mass_mₑ": 2.4, "hole_masses_by_direction_mₑ": {"at 7° from a": 1.3, "at 7° from the normal to the ab plane": 2.1, "along b": 42}, "hole_density_of_states_mass_mₑ": 4.9, "effective_density_of_valence_states_at_300_K_per_cm3": 2.7e+20, "valence_top_at": "near k = (0.43, 0.06, −0.49)", "distance_to_the_next_valence_band_eV": 0.0}, "structure": {"cell": {"a": 6.944, "b": 7.347, "c": 13.055, "beta": 106.53}, "sites": [["Tl", "2a", 0, 0.0095, 0], ["Nb", "2a", 0.4167, 0.4352, 0.2424], ["Nb", "2a", 0.4248, 0.4442, 0.9528], ["P", "2a", 0.5773, 0.094, 0.122], ["S", "2a", 0.1552, 0.3632, 0.3316], ["S", "2a", 0.1549, 0.3722, 0.7881], ["S", "2a", 0.1594, 0.45, 0.0582], ["S", "2a", 0.3532, 0.3329, 0.5889], ["S", "2a", 0.373, 0.0908, 0.2097], ["S", "2a", 0.4356, 0.0876, 0.9605], ["S", "2a", 0.6792, 0.3493, 0.4142], ["S", "2a", 0.685, 0.3602, 0.1388], ["S", "2a", 0.6968, 0.3896, 0.8635], ["S", "2a", 0.7867, 0.0939, 0.672]], "relaxed_in": "r²SCAN+rVV10", "starting_structure": "a calculated one from the Materials Project"}, "ground_state": {"method": "r²SCAN+rVV10", "program": "dft", "energy_above_hull_meV_per_atom": 0, "magnetic_order": "none"}, "notes_on_the_results": {"notes": ["The remaining notes are on the crystal's structure and ground state.", "The crystal's strongest bonds, judged by their lengths, formed layers before its relaxation, and now form a three-dimensional network."]}, "run_times": {"this_property": ["r²SCAN+rVV10 single point with band energies, 7 runs (28 atoms, 16 k-points): from 20 s (bands at 2 k-points) to 2.5 min (bands at 320 k-points) on 16 vCPUs (AMD EPYC), summing to 10 min.", "BoltzTraP2, band interpolation and Boltzmann transport (28 atoms, 6 bands, 565 irreducible k-points): 12 s on 4 vCPUs (Intel Xeon).", "Together these used 2.7 vCPU-hours."]}}